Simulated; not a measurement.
{"formula": "Rb4HBr2Cl", "space_group": "P2/m", "property": "orbital make-up of the electronic states", "method": {"name": "r²SCAN+rVV10, with Löwdin's projections of the states", "program": "our DFT code", "known_error": "In our tests on 61 crystals, our DFT code and VASP agreed within 0.05 eV on a centre and 1 point on a share nine times in ten, but another choice of orbitals often changes a share by 10 to 60% of itself, and typically moves a centre by 0.1 eV, or by 0.3 for an early metal's d and 0.7 for a metal's p."}, "notes": ["Our DFT code projects the states on free atoms' orbitals, made orthogonal by Löwdin's method, and our own script averages over energy, so counts and shares are approximate.", "A shell's centre is the mean energy of the middle 80% of its filled states, over all its element's atoms, and its marks are the means around their 10% and 90% points. Its count includes its share of the bonds, so a formally empty shell has one too.", "Energies are from the valence-band top, and states are counted down to −12 eV, or −17 for Rb 4p, Br 4p and Cl 3p. A shell may have gaps between its marks, so its centre is a mean and needn't be a level. Weight in a distant band can pull a mark far out, and the centre too.", "The shares of the highest filled and the lowest empty state are means over any states that are degenerate with them. Those within 0.3 eV can differ, since a flatter band nearby can outweigh that state.", "These states are calculated without spin–orbit coupling, which would split Br 4p and Rb 4p.", "The remaining notes are on the crystal's structure and ground state.", "The gap in r²SCAN+rVV10 is typically 20 to 30% too narrow, by our tests."], "caution": "Some of these results are doubtful; see the notes after them.", "structure": {"cell": {"a": 8.068, "b": 4.657, "c": 8.094, "beta": 109.32}, "sites": [["Rb", "2m", 0.2473, 0, 0.7692], ["Rb", "2n", 0.2347, 0.5, 0.2268], ["H", "1a", 0, 0, 0], ["Br", "1f", 0, 0.5, 0.5], ["Br", "1g", 0.5, 0, 0.5], ["Cl", "1e", 0.5, 0.5, 0]], "relaxed_in": "r²SCAN+rVV10", "starting_structure": "a calculated one from the Alexandria database"}, "values": {"filled_shells": {"Rb 4p": {"electrons_per_atom": 6.0, "centre_eV": -10.3, "lower_mark_eV": -10.4, "upper_mark_eV": -10.2}, "H 1s": {"electrons_per_atom": 1.6, "centre_eV": -0.12, "lower_mark_eV": -0.2, "upper_mark_eV": 0.0}, "Br 4p": {"electrons_per_atom": 5.8, "centre_eV": -1.95, "lower_mark_eV": -2.3, "upper_mark_eV": -1.7}, "Cl 3p": {"electrons_per_atom": 5.8, "centre_eV": -2.57, "lower_mark_eV": -2.7, "upper_mark_eV": -2.2}}, "shares_within_0.3_eV_of_the_valence_band_top_percent": {"H 1s": 79, "Br 4p": 3, "the rest": 18}, "shares_within_0.3_eV_of_the_conduction_band_bottom_percent": {"H 1s": 5, "Br 4p": 2, "Cl 3p": 1, "the rest": 93}, "shares_of_the_highest_filled_state_percent": {"H 1s": 88, "Br 4p": 1, "the rest": 11}, "shares_of_the_lowest_empty_state_percent": {"Br 4p": 3, "the rest": 97}}, "ground_state": {"method": "r²SCAN+rVV10", "program": "our DFT code", "energy_above_hull_meV_per_atom": 20, "magnetic_order": "none"}, "notes_on_the_results": {"notes": ["The highest energy at which Rb 4p holds most of the states is −10.16 eV, and the next band begins 7.30 eV above that.", "The rest of the states lies in shells that aren't named, such as most elements' outer s, or in no orbital, as between the atoms. At the conduction-band bottom it is so large that the named shells are a poor description. Most metals' empty p shells aren't projected on, so their neighbours' counts and shares take in part of that weight."]}, "run_times": {"this_property": ["Our DFT code, r²SCAN+rVV10 single point with density of states (8 atoms, 96 k-points, 768-point k-mesh for the density of states): 28 s on 16 vCPUs (Intel Xeon)."]}}